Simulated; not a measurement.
{"formula": "Na4CdGe2Se6", "space_group": "C2", "property": "spin–orbit splittings at the band edges", "method": {"name": "r²SCAN with spin–orbit coupling", "program": "dft", "known_error": "In our tests on 11 semiconductors with no atom heavier than tellurium, r²SCAN's split-off energies were typically 5% under the measured ones (in Carrier and Wei, arXiv:cond-mat/0403409), while its gaps are usually too narrow, and its spin splittings have had only one test against measurement (Sakano et al., arXiv:1205.3005)."}, "notes": ["The bands, and so the gap, were made self-consistent with spin–orbit coupling, with no atom moved.", "Coordinates of k are in the reciprocal axes of the conventional cell.", "The remaining notes are on the crystal's structure and ground state.", "The gap in r²SCAN is typically 20 to 30% too narrow, by our tests."], "structure": {"cell": {"a": 7.839, "b": 12.082, "c": 7.104, "beta": 106.97}, "sites": [["Na", "2a", 0, 0, 0], ["Na", "2a", 0, 0.3085, 0], ["Na", "2a", 0, 0.6666, 0], ["Na", "2b", 0, 0.8419, 0.5], ["Cd", "2b", 0, 0.4764, 0.5], ["Ge", "4c", 0.1611, 0.1591, 0.5564], ["Se", "4c", 0.2342, 0.5015, 0.2494], ["Se", "4c", 0.2337, 0.6511, 0.7215], ["Se", "4c", 0.2381, 0.3248, 0.7422]], "relaxed_in": "r²SCAN", "starting_structure": "a guess, made by putting other elements into another crystal's structure, and relaxing or resizing it with learned potentials"}, "values": {"r²SCAN_gap_without_the_coupling_eV": 2.33, "r²SCAN_gap_with_the_coupling_eV": 2.31, "valence_top_at": "near k = (0.27, 0, 0.13)", "conduction_bottom_at": "near k = (0.17, 0, 0.37)", "valence_spin_splitting_meV": 35, "conduction_spin_splitting_meV": 13}, "ground_state": {"method": "r²SCAN", "program": "dft", "energy_above_hull_meV_per_atom": 1, "magnetic_order": "none"}, "notes_on_the_results": {"notes": ["Without the coupling, neither edge is a threefold level that lies clear of the other bands, so no split-off energy is given.", "Spins at the valence edge: the band's two branches lie 35 meV apart, with their spins roughly along [1 0 −3]. The edge is a valley away from the k-points at which time reversal makes them meet, so it has no linear coefficient. Of such points the band comes nearest to the edge at the zone-boundary point k = (0, 1, 0), 42 meV lower, near which its branches part by 2αk, with α of 0.17 eV Å roughly along [1 0 −3] and next to nothing across it.", "Spins at the conduction edge: the band's two branches lie 13 meV apart. The edge lies 0.153 Å⁻¹ from the zone-boundary point k = (0, 0, 0.5), where time reversal makes them meet, and 17 meV lower than the band there. That is more than the splitting, so the edge has been moved by something else, and no linear coefficient describes it. Close to that point the band's branches part by 2αk, with α of 0.07 eV Å roughly along [1 0 −3] and next to nothing across it, which doesn't count as the edge's."]}, "run_times": {"this_property": ["r²SCAN+SOC single point with band energies (13 atoms, 30 k-points, with a search for the band edges over many further k-points): 33 s on 16 vCPUs (AMD EPYC)."]}}